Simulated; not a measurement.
{"step": "SiI2CH3* → CH3* + SiI2*", "face": "Ti₅Si₃(0001)", "about": "Part of a network of reactions for the thermal atomic layer deposition of Ti5Si3 on itself. The slab was cut from the crystal at rev-vdW-DF2's lattice (a = 7.444, c = 5.105 Å), and is 7.7 Å thick, with its lowest 53% of atoms held and Si and Ti outermost. In rev-vdW-DF2 it had the lowest surface energy of 13 endings of 3 low-index faces that aren't polar, each in its smallest cell, at chemical potentials midway between those of the film's equilibria with its two neighbouring solids. It's a magnet in rev-vdW-DF2, with up to 0.3 μB on an atom, and the learned potentials that proposed its structures take no spin. In rev-vdW-DF2's tests of this slab with Cl, CO and an adatom, a finer k-mesh than the energies' moved an energy of adsorption by up to 0.005 eV (0.2%), and more held layers by 0.08 eV (3.8%), where the percentages are of those energies' mean size. The moments lie in the slab's held underside, and the calculated crystal has none. They vary by a few μB a cell with the method and the k-mesh, at little cost in energy. r²SCAN+rVV10 would make the clean slab a stronger magnet, and 10 meV an atom lower than without spin, but that state isn't used.", "method": "Plane-wave PAW DFT in our DFT code. rev-vdW-DF2 made the structures and vibrations, from starts that learned potentials proposed, and r²SCAN+rVV10, optB88-vdW and RPBE are single points on those structures. optB88-vdW is close kin to rev-vdW-DF2, so their agreement shows little, and RPBE has no dispersion, so it binds large fragments too weakly. A star marks what is adsorbed. Each fragment is alone in its cell on a clean face, where a film that grows is crowded and rough. Energies are electronic, with no zero-point energy unless they say so. The slab is Ti54Si36, with its lowest 48 atoms held, in a cell of 1.44 nm² by 25 Å, with a dipole correction. Its k-mesh is 2×2 shifted for structures and 3×3 shifted for energies, which are extrapolated from a Gaussian smearing of 0.2 eV. Each energy had a search for lower electronic states. rev-vdW-DF2's also tested for a magnet, and the other methods have spin only where it found one. Wavenumbers are with the slab held still, so by the reduced mass the stretch of a bond to one of its atoms is too low, by up to about half where that atom is much the lighter. Reactants and products are each at their lowest found, and apart, from runs that aren't among those timed here. Atoms count as bonded within 1.22 times the sum of their covalent radii plus 0.1 Å, and hollows of different stacking aren't told apart.", "search": "The learned potential PET-MAD began 18 scans and 40 guesses with the bonds half made, and refined the lowest, which it also tried at 24 other places. Another learned potential climbed from 32 copies of the lowest tops. DFT tried 1 of the lowest paths, and a lower one may exist. Moves between sites and conformers are taken to be faster than the step. One calculator jumped between all these structures, which is the likely cause of any warning on its trajectory's energy.", "known_errors": ["Against 15 barriers of small molecules on Ru, Rh, Ir and NiAl, derived from measurements (three are those of functionals that match molecular beams, one of them RPBE), the mean absolute error was 0.41 eV (46% of the mean size) in rev-vdW-DF2, 0.50 (55%) in r²SCAN+rVV10, 0.35 (39%) in optB88-vdW and 0.16 (18%) in RPBE. On average rev-vdW-DF2 put the 7 from the gas 0.56 eV (77%) too low, the 5 splittings on the surface 0.29 eV (31%) too low and the 3 recombinations 0.28 eV (22%) too high. In rev-vdW-DF2, 29 differences between them of over 0.2 eV (0.87 on average) were 58% off, and 86% had the right sign. So rev-vdW-DF2 missed our pass mark (0.2 eV and 25%, with differences under 50% off and 85% right in sign). RPBE met it. Trends between faces are barely tested. No measured case had a halogen, a precursor or a large ligand, or was on Mo or a silicide.", "A random 162 steps were searched again on PET-MAD alone, about three times as hard and from another seed. In rev-vdW-DF2 its top was over 0.1 eV lower (about 14% of a typical barrier) in 24, and that much higher in 11. Only 10 of the lower ones were converged saddles that lead to the products, and those were at most 0.5 eV lower.", "As a test of the program alone, VASP made r²SCAN+rVV10 single points on the same structures for 1099 steps of smaller fragments without spin. Its barriers differed from our DFT code's by a mean 0.004 eV (0.6% of their mean size), and by at most 0.03."], "outcome": "The top is a saddle that was converged on DFT's forces, with a negative curvature along its mode. DFT relaxations from its two sides gave the structures before and after it. Those could stop at 0.05 eV/Å, so either may be a shelf and no true minimum.", "top_above_the_reactants_eV": {"rev-vdW-DF2": 1.55, "r²SCAN+rVV10": 1.74, "optB88-vdW": 1.52, "RPBE": 1.57, "range": "0.22 eV, 14% of their mean size (0.22 eV without RPBE)"}, "reaction_energy_eV": {"rev-vdW-DF2": -0.59, "r²SCAN+rVV10": -0.56, "optB88-vdW": -0.56, "RPBE": -0.4, "range": "0.19 eV, 36% of their mean size (0.03 eV without RPBE)", "signs": "agree"}, "rates": {"about": "By transition-state theory, at kT/h over the highest in free energy of the top and the two sides, with no tunnelling, diffusion or count of equivalent paths. Where two fragments meet, a constant is per site, and is to be multiplied by both coverages. The adsorbate's atoms vibrate harmonically on a rigid slab, with imaginary modes and those under 50 cm⁻¹ raised to that, which understates the entropy of what is loosely bound.", "°C": [200, 300, 400], "forward": {"rev-vdW-DF2_zero_point_change_to_the_top_eV": -0.07, "rev-vdW-DF2_prefactor_over_the_top_at_300_°C_per_s": "1.7e+13", "log10_rate_constant_per_s": {"rev-vdW-DF2": [-2.7, 0.1, 2.1], "r²SCAN+rVV10": [-4.7, -1.5, 0.7], "optB88-vdW": [-2.3, 0.4, 2.4], "RPBE": [-2.9, 0.0, 2.0], "range": [2.4, 1.9, 1.7], "range_without_RPBE": [2.4, 1.9, 1.7]}}, "backward": {"rev-vdW-DF2_zero_point_change_to_the_top_eV": -0.02, "rev-vdW-DF2_prefactor_over_the_top_at_300_°C_per_s": "4.4e+13", "log10_rate_constant_per_s": {"rev-vdW-DF2": [-9.0, -5.0, -2.2], "r²SCAN+rVV10": [-10.6, -6.3, -3.3], "optB88-vdW": [-8.4, -4.5, -1.7], "RPBE": [-7.2, -3.5, -0.9], "range": [3.4, 2.8, 2.4], "range_without_RPBE": [2.2, 1.8, 1.6]}}}, "in_rev-vdW-DF2": {"apart": {"SiI2CH3*": "Si to 3 Ti; I to 1 Ti (×2)", "CH3*": "C to 3 Ti", "SiI2*": "I to 1 Ti (×2); Si to 3 Ti"}, "along_the_path": {"before": {"eV_against_the_top_on_the_structures_mesh": -1.56, "parting_C1–Si5_Å": 1.91, "bonded": "Si to 3 Ti; I to 1 Ti (×2)"}, "top": {"eV_against_the_top_on_the_structures_mesh": 0.0, "parting_C1–Si5_Å": 2.91, "bonded": "C to 1 Ti; Si to 3 Ti; I to 1 Ti (×2)"}, "after": {"eV_against_the_top_on_the_structures_mesh": -0.33, "parting_C1–Si5_Å": 3.43, "bonded": "C to 1 Si and 1 Ti; Si to 3 Ti; I to 1 Ti (×2)"}}, "at_the_top": {"bonds_to_the_slab_Å": {"C1–Ti(s)": [2.28], "Si5–Ti(s)": [2.45, 2.59, 2.6], "I6–Ti(s)": [2.94], "I7–Ti(s)": [2.94]}, "own_bonds_Å": {"C1–H2": 1.1, "C1–H3": 1.1, "C1–H4": 1.11, "Si5–I6": 2.59, "Si5–I7": 2.59}, "bader_charge_e": -1.25, "bader_charges_e": {"C1": -0.41, "H2": -0.01, "H3": -0.01, "H4": -0.04, "Si5": 0.05, "I6": -0.41, "I7": -0.42}, "work_function_eV": {"clean": 4.54, "with_it": 4.69}, "d_band_centre_of_the_bonded_atoms_when_clean_eV": 0.95, "moment_of_the_cell_μB": {"clean": 2.07, "with_it": 1.15}, "largest_move_of_a_slab_atom_Å": 0.36, "wavenumbers_cm-1": "155i 36 41 50 72 88 95 101 144 214 278 306 344 546 593 1132 1364 1382 2850 2930 2981", "structure_Å": "C1 0.00 0.00 2.22; H2 -0.70 0.69 2.72; H3 0.07 -0.93 2.82; H4 1.00 0.47 2.29; Si5 -2.48 -1.39 1.62; I6 -4.48 -0.25 2.81; I7 -2.48 -3.69 2.81; Ti(s) -0.79 -0.42 0.13; Ti(s) -2.56 -3.33 -0.11; Ti(s) -4.20 -0.51 -0.11"}}, "doubts": ["Some of these results are doubtful; see the notes after them."], "notes_on_the_results": {"doubts": ["SiI2CH3* has no spin in r²SCAN+rVV10, which would make the slab a stronger magnet. Its energy includes rev-vdW-DF2's change with spin less the clean slab's, of -0.01 eV.", "SiI2CH3* had the program's warning on its electronic state: unconfirmed state.", "CH3* has no spin in r²SCAN+rVV10, which would make the slab a stronger magnet. Its energy includes rev-vdW-DF2's change with spin less the clean slab's, of -0.03 eV.", "CH3* had the program's warning on its electronic state: unconfirmed state.", "SiI2* has no spin in r²SCAN+rVV10, which would make the slab a stronger magnet. Its energy includes rev-vdW-DF2's change with spin less the clean slab's, of -0.01 eV.", "SiI2* had the program's warning on its electronic state: unconfirmed state.", "The top has no spin in r²SCAN+rVV10, which would make the slab a stronger magnet. Its energy includes rev-vdW-DF2's change with spin less the clean slab's, of 0.00 eV.", "The top had the program's warning on its electronic state: unconfirmed state."]}, "run_times": ["a search for a fragment's poses with the learned potential PET-MAD (97 atoms): 637 s on 16 vCPUs (Intel Xeon).", "a search for a step's saddles with the learned potential PET-MAD (97 atoms): 2,390 s on 16 vCPUs (AMD EPYC).", "rev-vdW-DF2 search for a saddle and its ends in our DFT code, with the learned potential PET-MAD choosing the steps (97 atoms): 2,890 s on 16 vCPUs (Intel Xeon).", "rev-vdW-DF2 relaxation of a slab in our DFT code (90 atoms): 360 s on 16 vCPUs (AMD EPYC).", "rev-vdW-DF2 single point on a slab in our DFT code, with a search for lower electronic states, 5 runs (90 to 97 atoms): 38 to 9,352 s each on 16 vCPUs (AMD EPYC, Intel Xeon).", "r²SCAN+rVV10 single point on a slab in our DFT code, with a search for lower electronic states, 2 runs (90 to 97 atoms): 334 to 440 s each on 16 vCPUs (Intel Xeon).", "optB88-vdW single point on a slab in our DFT code, with a search for lower electronic states, 2 runs (90 to 97 atoms): 889 to 2,321 s each on 16 vCPUs (AMD EPYC, Intel Xeon).", "RPBE single point on a slab in our DFT code, with a search for lower electronic states, 2 runs (90 to 97 atoms): 1,175 to 3,000 s each on 16 vCPUs (AMD EPYC, Intel Xeon).", "searches for saddles and their ends with a learned potential, and not DFT (97 atoms): 35 s on one shared H100.", "rev-vdW-DF2 force constants of an adsorbate by finite differences in our DFT code, 2 runs (97 atoms): 918 to 2,138 s each on 16 vCPUs (AMD EPYC, Intel Xeon)."]}